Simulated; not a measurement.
{"formula": "Tl3BiBr6", "space_group": "P2_1/c", "property": "Bader charges", "method": {"name": "r²SCAN+rVV10, with Bader's analysis of the density", "program": "our DFT code", "known_error": "In our tests on over 100 crystals, our DFT code's and VASP's mean charges of an element differed by 0.01 e in the median, and by about 0.3 e at most, in perchlorates, where our DFT code's match a calculation with all the electrons."}, "notes": ["A Bader charge is not an oxidation state: in a salt it's usually smaller, and in an alloy it also counts how the atoms share the space.", "Our own script averages the atoms' charges, and gives any maximum of the density on a bond between two like atoms of a non-metal or metalloid to those atoms.", "The values leave out spin–orbit coupling.", "The remaining notes are on the crystal's structure and ground state.", "Without spin–orbit coupling, the gap in r²SCAN+rVV10 of a compound of Pb, Bi or Po can be far wider than the real one, as it is in PbTe and Bi₂Te₃.", "With spin–orbit coupling a gap in r²SCAN+rVV10 is usually too narrow, so it needn't be nearer the real one than the gap without."], "caution": "The crystal's structure or ground state is in some doubt; see the notes after the results.", "structure": {"cell": {"a": 7.32, "b": 8.66, "c": 12.758, "beta": 120.5}, "sites": [["Tl", "2a", 0, 0, 0], ["Tl", "4e", 0.1926, 0.1022, 0.7472], ["Bi", "2d", 0.5, 0, 0.5], ["Br", "4e", 0.12, 0.16, 0.4482], ["Br", "4e", 0.2859, 0.7085, 0.4257], ["Br", "4e", 0.4172, 0.0628, 0.2597]], "relaxed_in": "r²SCAN+rVV10", "starting_structure": "a calculated one from the Open Quantum Materials Database"}, "values": {"mean_charges_e": {"Tl": 0.7, "Bi": 1.52, "Br": -0.6}, "mean_basin_volumes_Å3": {"Tl": 31.8, "Bi": 21.8, "Br": 38.4}}, "ground_state": {"method": "r²SCAN+rVV10", "program": "our DFT code", "energy_above_hull_meV_per_atom": 24, "magnetic_order": "none"}, "notes_on_the_results": {"notes": ["The remaining notes are on the crystal's structure and ground state.", "Another structure of this formula, one built by analogy with a form of Tl₃BiCl₆, in space group P4_2/m, lies 13 meV per atom below the crystal."]}, "run_times": {"this_property": ["Our DFT code, r²SCAN+rVV10 single point with Bader charges (20 atoms, 60 k-points): 12 s on 16 vCPUs (AMD EPYC)."]}}